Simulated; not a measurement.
{"film": "amorphous In–Ga–Zn oxide (In:Ga:Zn = 4:2:3)", "defect": "one added H", "method": "Plane-wave PAW DFT in VASP 6.6.1, with the potentials In_d, Ga_d_GW, Zn, O and H, at 450 eV, in a periodic amorphous cell of about 72 metal atoms, made self-consistent at the one k-point (¼, ¼, ¼). Each run begins with a rough one in PBEsol, which in a charged cell gives a BRMIX warning, as it starts from neutral atoms. Every run is a single point at a structure that r²SCAN relaxed in our DFT code, in a cell that a learned potential had quenched. A defect's structure is a minimum from a search about one site. It needn't be the lowest there, nor its charge the stable one. The cell has one defect for about 100 O, and a uniform background cancels any charge. Its O are matched to the perfect film's by the least movement, which also names any vacant site, and a distance from the defect is from the nearest of that site and its H. r²SCAN and LAK are meta-GGAs, and HSE06 is a screened hybrid. A shift is a core electron's binding energy, as XPS sees it, less its element's mean in the perfect cell. An initial-state shift has no hole, and is that of the depth of r²SCAN's 1s level, for the metals too. A shift with the hole comes from the cost in total energy of taking an electron from one atom's O 1s, In 3d, Ga 2p or Zn 2p shell and out of the cell, while the valence electrons relax, without spin, and the atoms and the other core electrons are held. That cost less the 1s level's depth is set against its mean over eight O, or two atoms of that metal, drawn at random from the perfect cell, and the difference is added to the initial-state shift. A defect's cell is aligned with the perfect one on the levels of the half of the atoms that lie furthest from the defect. The atoms described are any hydroxyl's O, the nearest metal to any H on metal and, where electrons are trapped, the nearby metal or pair of metals whose spheres gain most s electrons in r²SCAN. Beside an H, those must also match the metals that hold the electrons in our DFT code. If that leaves no O or no metal, the most changed one is added, which is that within 4 Å whose 1s level the defect moves most, up or down. In, Ga and Zn count as bonded to O within 2.65, 2.35 and 2.5 Å, and to H within 2.45, 2.2 and 2.25, and H to O within 1.3.", "film's_making": "The film is modelled by 6 cubic, periodic and stoichiometric cells of 168 atoms, with no surface and no hydrogen of their own. A learned potential cooled each from a melt, at 10 K/ps from 1,900 to 700 K, at no pressure. 2 more of this film's cells were dropped for beginning to crystallise. r²SCAN relaxed the cells to zero pressure, though a cube keeps a shear stress of about 1 GPa, and aged them: it put a vacancy (neutral, and +2) or a proton at each O, or a hydride beside each metal atom, relaxed, undid that and relaxed again, and kept any form that was over 0.04 eV lower with no O–O or metal–metal bond. A wider search can still find lower ones. A sputtered or ALD film isn't made so, and its structure may differ.", "known_errors": "An initial-state shift can have the wrong sign beside a defect: in our first 450 or so defects, r²SCAN's hole added 0.4 to 1.0 eV at a hydroxyl, and took 0.3 to 1.0 eV from a metal with trapped electrons, 0.2 ± 0.1 from a hydride's metal and 0.1 ± 0.2 from an O beside a vacancy. Beside a charged defect that was alone, with no free carriers, the shifts would be roughly 0.2 eV higher for each positive charge and lower for each negative one, which can be 100% of them, and that isn't added. The few drawn atoms leave the zero of the shifts with a hole unsure by about 0.04 eV, or 8% of a shift of 0.5 eV. In five defects' cells, a cutoff of 600 eV or four k-points moved r²SCAN's shifts by at most 0.01 eV, or 2% of their mean size. Between gases, such shifts were within about 5% of those of PySCF with all electrons, though each metal had only two or three gases. No larger cell was tried, and no second code has repeated a film.", "lab_check": "Against hydroxyls' measured O 1s shifts in eight crystalline hydroxides and oxyhydroxides, r²SCAN's were 14% (0.16 eV) off on average, mostly too small, which passes our bar of 25%. LAK's and HSE06's were 12% off. In amorphous InGaZnO₄, ZnGa₂O₄ and ZnAl₂O₄, seven separations of O 1s from a metal's line, less the same in that metal's own oxide, were 92% (0.23 eV) off in r²SCAN, which misses that bar, though the sources themselves scatter by 0.1 to 0.3 eV. The shifts of metal–metal bonds in GaSe and InSe had the right sign and were 33% too small, but are too few for a test. No shift at a vacancy or a hydride was checked.", "series": "XPS shifts: added H atoms in amorphous In–Ga–Zn oxide (In:Ga:Zn = 4:2:3)", "cell": {"name": "cell 4, site 80", "atoms_with_no_defect": "In32 Ga16 Zn24 O96", "side_Å": 12.96, "film's_density_g/cm³": 6.04}, "charge": "−1", "hydrogen_is": "a hydroxyl", "atoms_within_4_Å_of_the_defect_or_described_below,_by_their_numbers_in_this_cell,_xyz_in_Å": "H 168: 0.00 0.00 0.00; O 117: 0.95 0.05 0.20; O 100: -0.52 -1.43 -1.60; Zn 69: 1.30 1.88 -0.54; Zn 66: 1.59 -1.35 -1.46; Zn 63: -0.64 0.34 -2.57; O 75: -1.68 1.93 0.84; In 31: -0.71 -2.63 0.19; In 7: 1.38 -0.91 2.27; O 161: 0.04 2.17 -1.99; O 80: -0.03 0.67 2.89; In 28: -1.84 -0.30 2.32; O 114: -2.57 -1.46 0.62; O 115: -0.47 -2.04 2.28; Zn 49: -1.63 2.57 -0.98; O 141: 1.36 -2.88 -0.17; O 104: 1.54 -0.14 -2.95; O 86: -2.47 1.00 -2.06; O 149: 0.73 3.41 0.48; In 12: -0.31 2.85 2.22; O 142: 3.36 -0.45 1.42; In 0: -3.54 -0.36 -0.93; O 81: 3.21 1.77 -1.02", "about_this_form": ["In r²SCAN this form's highest filled level lies over the conduction edge or within 0.3 eV of it, so in a larger cell the band may take its electrons.", "The perfect film here is a lower form of the cell, to which the search for this defect led, though the drawn atoms are the first form's.", "Its H is bonded as at charge +1, and metals nearby trap the two further electrons. Except in Ga-rich films with no In, such forms nearly always lie over their site's form at +1 in HSE06, even with the Fermi level at the conduction edge."], "atoms": [{"line": "O 1s of atom 117", "is": "a hydroxyl's O", "neighbours_(and_how_many_O_each_metal_has)": "Zn at 2.01 Å (4 O), Zn at 2.26 Å (5 O), In at 2.32 Å (6 O); H at 0.970 Å", "from_the_defect_Å": 0.97, "in_the_perfect_film": "Zn at 1.91 Å (4 O), Zn at 2.04 Å (5 O), In at 2.12 Å (6 O)", "moved_from_there_Å": 0.14, "initial-state_shift_in_r²SCAN_eV": 1.1, "of_which_the_change_from_the_perfect_film_eV": 1.68, "shift_with_the_hole_eV": {"r²SCAN": 1.62, "LAK": 1.77, "HSE06": 1.6}}, {"line": "In 3d of atom 12", "is": "a metal with a share of the trapped electrons", "neighbours": "O at 2.10, 2.15, 2.17 and 2.29 Å; nearest metal Zn at 3.18 Å", "from_the_defect_Å": 3.62, "in_the_perfect_film": "O at 2.07, 2.12, 2.13, 2.18 and 2.19 Å; nearest metal Zn at 3.19 Å", "moved_from_there_Å": 0.13, "s_electrons_gained_in_r²SCAN": 0.12, "initial-state_shift_in_r²SCAN_eV": 0.32, "of_which_the_change_from_the_perfect_film_eV": 0.04, "shift_with_the_hole_eV": {"r²SCAN": -0.96, "LAK": -1.02, "HSE06": -1.23}}], "other_atoms_within_4_Å": {"columns": "the atom (and its neighbours), its distance from the defect in Å, its initial-state shift in r²SCAN, and the change in that from the perfect film, in eV", "rows": ["O 100 (In2Zn2) 2.21 -0.25 0.22", "Zn 69 (4 O) 2.35 0.38 0.27", "Zn 66 (5 O) 2.55 -0.01 0.48", "Zn 63 (5 O) 2.67 -0.08 0.18", "O 75 (In2Zn, was In3Zn) 2.69 0.01 0.08", "In 31 (6 O) 2.73 0.23 0.12", "In 7 (6 O) 2.81 0.11 0.28", "O 161 (InZn3) 2.94 0.32 0.09", "O 80 (In3Zn) 2.97 0.34 -0.03", "In 28 (5 O, was 6 O) 2.98 0.42 0.04", "O 114 (In4) 3.02 0.67 -0.05", "O 115 (In4) 3.10 0.30 0.04", "Zn 49 (4 O) 3.19 -0.11 0.11", "O 141 (In2GaZn) 3.20 -0.16 0.22", "O 104 (InZn3) 3.33 -0.29 0.21", "O 86 (In2Zn2) 3.37 -0.30 0.06", "O 149 (InGaZn) 3.52 -0.04 -0.04", "O 142 (In2Ga2) 3.67 0.03 0.18", "In 0 (5 O) 3.68 0.22 0.00", "O 81 (InGaZn2) 3.81 1.07 0.22"]}, "initial-state_shifts_in_r²SCAN_of_the_cell's_95_O_other_than_a_hydroxyl's": {"mean_change_from_the_perfect_film_of_the_12_within_4_Å_eV": 0.1, "greatest_eV": {"here": 1.07, "at_the_same_sites_in_the_perfect_film": 0.85}, "number_over_+0.8_eV": {"here": 2, "at_the_same_sites_in_the_perfect_film": 2}}, "rough_addition_to_the_shifts_beside_the_defect_if_it_were_alone,_with_no_background_or_free_carriers,_as_a_point_charge_in_the_film's_calculated_static_permittivity_eV": -0.2, "mean_seconds_for_one_hole_on_16_vCPUs,_with_the_last_two_starting_from_r²SCAN's_orbitals": {"the start in PBEsol": 336, "r²SCAN": 482, "LAK": 662, "HSE06": 3514}, "run_times": ["r²SCAN ground state, with core levels and field gradients, in VASP, 2 runs (168 to 169 atoms): 671 to 769 s each on 16 vCPUs (AMD EPYC).", "single points with a core hole in r²SCAN, then LAK, then HSE06, in VASP, 2 runs (169 atoms): 3,296 to 6,698 s each on 16 vCPUs (AMD EPYC, Intel Xeon).", "LAK ground state, with core levels and field gradients, in VASP (169 atoms): 846 s on 16 vCPUs (Intel Xeon).", "HSE06 ground state, with core levels and field gradients, in VASP (169 atoms): 3,805 s on 16 vCPUs (AMD EPYC)."]}